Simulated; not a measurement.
{"formula": "Cs2Y2Te3Se", "space_group": "P3m1", "property": "spin–orbit splittings at the band edges", "method": {"name": "r²SCAN with spin–orbit coupling", "program": "dft", "known_error": "In our tests on 11 semiconductors with no atom heavier than tellurium, r²SCAN's split-off energies were typically 5% under the measured ones (in Carrier and Wei, arXiv:cond-mat/0403409), while its gaps are usually too narrow, and its spin splittings have had only one test against measurement (Sakano et al., arXiv:1205.3005)."}, "notes": ["The bands, and so the gap, were made self-consistent with spin–orbit coupling, with no atom moved.", "The remaining notes are on the crystal's structure and ground state.", "The gap in r²SCAN+rVV10 is typically 20 to 30% too narrow, by our tests.", "With spin–orbit coupling a gap in r²SCAN+rVV10 is usually too narrow, so it needn't be nearer the real one than the gap without."], "structure": {"cell": {"a": 4.421, "c": 17.453}, "sites": [["Cs", "1a", 0, 0, 0], ["Cs", "1b", "1/3", "2/3", 0.487], ["Y", "1c", "2/3", "1/3", 0.2298], ["Y", "1c", "2/3", "1/3", 0.7436], ["Te", "1a", 0, 0, 0.33], ["Te", "1a", 0, 0, 0.6444], ["Te", "1b", "1/3", "2/3", 0.8429], ["Se", "1b", "1/3", "2/3", 0.1466]], "relaxed_in": "r²SCAN+rVV10", "starting_structure": "a calculated one from the Open Quantum Materials Database"}, "values": {"r²SCAN_gap_without_the_coupling_eV": 1.52, "r²SCAN_gap_with_the_coupling_eV": 1.24, "valence_top_at": "Γ", "conduction_bottom_at": "M", "valence_spin_splitting_meV": 0, "valence_spin_splitting_coefficient_α_eV_Å": "under 0.05", "conduction_spin_splitting_meV": 0, "conduction_spin_splitting_coefficient_α_eV_Å": "under 0.05"}, "ground_state": {"method": "r²SCAN+rVV10", "program": "dft", "energy_above_hull_meV_per_atom": 11, "magnetic_order": "none"}, "notes_on_the_results": {"notes": ["Without the coupling, neither edge is a threefold level that lies clear of the other bands, so no split-off energy is given.", "Spins at the valence edge: the band's two branches lie within 1 meV of each other. Near Γ they have no splitting that is linear in k, or one with a coefficient under 0.05 eV Å.", "Spins at the conduction edge: the band's two branches lie within 1 meV of each other. Near M they have no splitting that is linear in k, or one with a coefficient under 0.05 eV Å. The fit gives about 0.006, which is too small to be resolved here."]}, "run_times": {"this_property": ["r²SCAN single point, 2 runs (8 atoms): 9 s (36 k-points) and 25 s (225 k-points) on 4 vCPUs (Intel Xeon).", "r²SCAN single point with band energies, 3 runs (8 atoms, 36 k-points): from 12 s (bands at 12 k-points) to 23 s (bands at 50 k-points) on 4 vCPUs (Intel Xeon), summing to 52 s.", "r²SCAN+SOC single point with band energies (8 atoms, 36 k-points, with a search for the band edges over many further k-points): 18 s on 16 vCPUs (Intel Xeon).", "Together these used 11 vCPU-minutes."]}}